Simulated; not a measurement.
{"formula": "Li4Ba3P4", "space_group": "Immm", "property": "effective masses", "method": {"name": "r²SCAN without spin–orbit coupling or phonons, as the bare bands' conductivity masses, averaged over each edge's carriers at 300 K", "program": "The DFT code and BoltzTraP2 26.3.1"}, "notes": ["A carrier's mass is the harmonic mean over directions.", "The distance to the next band is the least at one k-point, among the states within 0.1 eV of the edge.", "Values are capped at 50 mₑ. A heavier mass is only rough, and the interpolation's noise can make it far too light.", "Coordinates of k are in the reciprocal axes of the conventional cell."], "caution": "Some of these results are doubtful; see the notes after them.", "structure": {"cell": {"a": 4.597, "b": 6.99, "c": 15.492}, "sites": [["Li", "8l", 0, 0.3048, 0.3198], ["Ba", "2a", 0, 0, 0], ["Ba", "4j", 0.5, 0, 0.3693], ["P", "4h", 0, 0.161, 0.5], ["P", "4i", 0, 0, 0.2123]], "relaxed_in": "r²SCAN", "starting_structure": "a calculated one from the Alexandria database"}, "values": {"electron_mass_mₑ": 0.54, "electron_masses_by_direction_mₑ": {"along b": 0.26, "along a": 0.59, "along c": "over 50"}, "electron_density_of_states_mass_mₑ": 1.6, "effective_density_of_conduction_states_at_300_K_per_cm3": 5.2e+19, "conduction_bottom_at": "zone-boundary point k = (0, 0.5, 0.5)", "distance_to_the_next_conduction_band_eV": 0.62, "hole_mass_mₑ": 0.53, "hole_masses_by_direction_mₑ": {"along a": 0.31, "along b": 0.42, "along c": 8.4}, "hole_density_of_states_mass_mₑ": 1.3, "effective_density_of_valence_states_at_300_K_per_cm3": 3.6e+19, "valence_top_at": "near k = (0, 0.48, 0.04)", "distance_to_the_next_valence_band_eV": 0.1}, "ground_state": {"method": "r²SCAN", "program": "dft", "energy_above_hull_meV_per_atom": 0, "magnetic_order": "none"}, "notes_on_the_results": {"notes": ["The conduction band comes within 0.02 eV of its bottom at a point near k = (0, 0.48, 0.04) too.", "Electrons, whose edge lies at the zone-boundary point k = (0, 0.5, 0.5): 0.26 mₑ along b, 0.59 along a and 100 along c, with a harmonic mean of 0.54. Their band comes within 0.02 eV of that edge at a point near k = (0, 0.48, 0.04), where the gap counts as direct. Their density-of-states mass, with all bands and valleys, is 1.64 mₑ. At the edge's own wavevector, the next band lies 0.95 eV higher. Among the states within 0.1 eV of the edge, that vertical distance falls to about 0.62 eV.", "The gap of these bands, 0.58 eV, is well under HSE06's with spin–orbit coupling, 0.97, so a light band's mass is probably too light.", "The remaining notes are on the crystal's structure and ground state.", "At its size, the gap in r²SCAN is typically 20 to 40% too narrow, by our tests, and can be under half the real one."], "on_the_method": {"known_error": "These bands' gap is far from HSE06's, which our tests don't cover, and a light band's mass can then be off by a factor of two or more."}}, "run_times": {"this_property": ["r²SCAN single point with band energies, 2 runs (11 atoms, 96 k-points): 10 s (bands at 1 k-point) and 11 s (bands at 48 k-points) on 4 vCPUs (Intel Xeon).", "r²SCAN single point with band energies, 5 runs (11 atoms, 96 k-points): from 7 s (bands at 320 k-points) to 17 s (bands at 254 k-points) on 16 vCPUs, summing to 66 s.", "BoltzTraP2, band interpolation and Boltzmann transport (11 atoms, 4 bands, 678 irreducible k-points): 23 s on 4 vCPUs (AMD EPYC).", "Together these used 21 vCPU-minutes."]}}